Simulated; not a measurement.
{"property": "hyperfine couplings of a paramagnetic defect, as ESR and ENDOR would see them", "host": "silicon", "formula": "Si", "defect": "an interstitial vanadium (V, which isn't a vacancy)", "symbol": "V_i", "charge": 1, "spin_S": "2", "method": "Every coupling is calculated by DFT, and not measured, in the plane-wave PAW program VASP 6.6.1 (a patched build), with the tensors as in Szász, Hornos, Marsman and Gali (Phys. Rev. B 88, 075202). Each is under its method's name: the screened hybrid HSE06; DD-PBE0, an unscreened hybrid with a share of 1/ε∞ = 0.089 of exact exchange (with ε∞ from HSE06 in our DFT code); the meta-GGA r²SCAN; or the GGA PBEsol. With less exact exchange a trapped carrier tends to spread further. The cell has 216 sites, on r²SCAN's lattice from our DFT code, with the Γ point alone, a cutoff of 400 eV and the PAW files Si_GW and V_pv. The starting structure and the spin came from an earlier search over sites, shapes and spins, in r²SCAN and HSE06 in our DFT code. HSE06 relaxed it at that spin, aiming at forces under 0.05 eV/Å. Each method was then made self-consistent at that one structure and spin, from HSE06's orbitals. To show the one k-point's error, which is probably smaller in the hybrids, PBEsol was also run on a 2×2×2 Monkhorst–Pack mesh. The contact term includes VASP's perturbative term for the core's polarisation at V, which VASP finds with a GGA's potential in every method. It leaves out the frozen core's polarisation at Si. No zero-field splitting is given, since this method can't give one for spins on heavier atoms or on separate anions. The calculation is scalar-relativistic, with no spin–orbit coupling, and so has no g shift and no orbital term. It has no vibrations either. Nuclear spins, moments and abundances are from EasySpin's table, after Stone (IAEA INDC(NDS)-0658 and 0650). For V the quadrupole moment is from Stone's later table (INDC(NDS)-0833).", "lab_check": "For transition-metal guests' own nuclei, the method missed its check against 28 measured couplings: HSE06's median error in a coupling's size was 39%, with 8 within 30%. DD-PBE0's was 39%, r²SCAN's 51% and PBEsol's 48%. Even the 16 d³ and d⁵ ions of V to Fe, which have little orbital moment, were all too small in size in HSE06, by 30 to 57%. The 5 d⁷ and d⁸ ions of Co, Ni and Cu, whose orbital term is left out, were all too large, by 15 to 216%. For nuclei other than transition-metal guests' own, the method passed its check against 73 measured couplings of 45 centres: HSE06's median error in a coupling's size was 7%, with 65 within 30%. DD-PBE0's was 7%, r²SCAN's 10% and PBEsol's 19%. HSE06's median error in 16 measured quadrupole couplings' sizes was 8%, and 58 of 71 centres had the point group of their source's model. Signs weren't checked, and many of the measured values were read from abstracts or from others' tables. Another 8 measured centres have no finished calculation.", "known_error": "In tests in HSE06 on a few centres, the largest coupling of the atom with the most spin changed by up to 7% in a cell twice as large (5 centres, in SiC, AlN, Si₃N₄ and HfO₂), by up to 3% with a higher cutoff and finer grids (9 centres), and by under 1% when relaxed further (10). In the first two of those tests, weaker couplings changed by up to 11% and 6%. All of those were at the Γ point. For five more centres in smaller cells of InGaZnO₄, In₂O₃ and ZnO, three of them at a mean-value point, the higher cutoff and finer grids changed none by over 4%. In narrower gaps the spin reaches further, and the errors are larger: for Se⁺ in Si, in PBEsol, 512 sites on a mesh changed the nearest Si's coupling by about 20%, and a weaker one by over a factor of two. Each PAW file was tested on a few small radicals or free ions, against all-electron X2C in PySCF in the same functional, with the coupling's operator by our own code. Each isotope below has VASP's error in a for the worst test with s-like spin, and for the worst with pure p or d spin, whose a comes from polarisation alone, where there was such a test. Those errors are percentages of the all-electron HSE06 value, and a positive one lies on the side away from zero. With p or d spin, much of r²SCAN's and PBEsol's difference from HSE06 in a is this error in the core's treatment, so b and the atoms' spins compare the functionals more fairly. The field gradients weren't tested in that way. Quadrupole couplings of B, Zn, Ga, Ge and In may be somewhat off. Searching 61 defects again, with three times the random moves, found a lower state at 7 of their 183 stable charges (4%).", "definitions": "Couplings are for H = S·A·I, with the state's whole spin S, and include the sign of the isotope's magnetic moment. The isotropic part a is the contact term. The axial part b is half of the dipolar principal value of largest size, so an axial tensor has a + 2b along its axis and a − b across it. At g = 2, 28.0 MHz splits a line by 1 mT. Vzz is the electric field gradient's principal value of largest size, and η is |Vxx − Vyy|/|Vzz|. In the methods other than HSE06, b and Vzz are from the principal values whose axes lie nearest to HSE06's. An atom's spin is the net spin, in electrons, of all the space that is nearer to it than to any other atom, so a vacancy's is shared among its neighbours. The parts by angular momentum are those within its PAW sphere, which misses much of a diffuse orbital and can take in some of a neighbour's. Places are in Å from the defect's middle. They and the axes are in the Cartesian frame of the primitive cell below. A small v is a vacancy.", "notes": ["Another state, with S = 1, was relaxed too, and in HSE06 lies 0.08 eV above this one, which is too close to tell which is the ground state.", "In PBEsol and PBEsol on the mesh a level is partly filled, or a filled one lies above an empty one, so there the state isn't a gapped ground state at this spin.", "Spin lies in the d shell of V. Except in high-spin d⁵ and octahedral d³, the missing orbital term can change its couplings by up to a factor of three, or even their sign."], "structure_in_HSE06": {"in_words": "One V lies between the sites, with 10 Si at 2.47 to 2.75 Å.", "atoms_as_element_x_y_z_spin": ["V 0.00 0.00 0.00 2.79", "Si 1.43 -1.42 -1.43 0.09", "Si -1.43 -1.43 1.43 0.09", "Si 1.43 1.44 1.43 0.09", "Si -1.43 1.44 -1.43 0.09", "Si 0.00 -2.74 0.00 0.08", "Si 2.74 0.00 0.00 0.08", "Si -2.74 0.00 0.00 0.08", "Si 0.00 0.01 2.75 0.07", "Si 0.00 2.75 0.00 0.08", "Si 0.00 0.00 -2.75 0.07"]}, "spin_on_all_atoms_by_element": {"HSE06": {"Si": 1.21, "V": 2.79}, "DD-PBE0": {"Si": 1.52, "V": 2.48}, "r²SCAN": {"Si": 1.46, "V": 2.54}, "PBEsol": {"Si": 1.97, "V": 2.03}, "PBEsol on the mesh": {"Si": 1.73, "V": 2.27}}, "isotopes": {"⁵¹V": {"I": "7/2", "γ/2π_MHz/T": 11.213, "Q_barn": -0.052, "natural_abundance_percent": 99.75, "tests_on_radicals": {"with pure d spin": {"all_electron_a_in_HSE06_MHz": -278, "VASP's_error_percent": {"HSE06": 1, "PBEsol": 5}}}}, "²⁹Si": {"I": "1/2", "γ/2π_MHz/T": -8.465, "natural_abundance_percent": 4.6832, "tests_on_radicals": {"with s-like spin": {"all_electron_a_in_HSE06_MHz": -416, "VASP's_error_percent": {"HSE06": 1, "r²SCAN": -5, "PBEsol": 2}}, "with pure p spin": {"all_electron_a_in_HSE06_MHz": -145, "VASP's_error_percent": {"HSE06": 3, "r²SCAN": -15, "PBEsol": 8}}, "VASP's_error_in_b_in_HSE06_percent": -1}}}, "about_the_shells": "No symmetry was imposed on the runs. The approximate point group has those of the crystal's operations that keep the nearby atoms within 0.07 Å (0.2 Å in a flexible network, if its bonds match), and the main spins and their couplings within 15%, in HSE06 or on a mesh if one was run. Spins and tensors are averaged over it, since the supercell and its k-point often have less symmetry than the defect. Where they split like nuclei by more than that, the group found is too low. A shell is the nuclei of one element that lie about as far from the defect's middle and whose principal values match within about 5% of the largest, by symmetry or by chance. Its values are their mean, and its place, neighbours and axis are those of one of them. Only the defect's own atoms, those with the most spin and the most strongly coupled are given, and none that lies nearly as close to the defect's image in the next cell. The values are for one frozen structure, whose spin can be gathered on fewer atoms than ESR finds. A real centre that hops or tunnels between like distortions shows their average, and one on another of the host's sites may differ.", "approximate_point_group": "D2d", "shells": [{"nucleus": "⁵¹V", "count": 1, "role": "the defect's own and the one with the most spin in HSE06", "place_Å": "0.00 0.00 0.00", "neighbours": "10 Si at 2.47 to 2.75 Å", "spin_on_each_atom": {"HSE06": 2.79, "DD-PBE0": 2.484, "r²SCAN": 2.543, "PBEsol": 2.03, "PBEsol on the mesh": 2.271}, "spin_in_its_sphere_in_HSE06": {"s": 0.023, "p": 0.027, "d": 2.529}, "isotropic_a_MHz": {"HSE06": -56.7, "DD-PBE0": -47.1, "PBEsol": -40.2, "PBEsol on the mesh": -43.7}, "core's_part_of_a_in_HSE06_MHz": -165, "axial_b_MHz": {"HSE06": -12.9, "DD-PBE0": -9.6, "r²SCAN": -9.13}, "principal_values_in_HSE06_MHz": [-82.6, -43.8, -43.8], "axis_of_b_in_HSE06": "0.00 0.00 1.00", "quadrupole_coupling_eQVzz/h_MHz": {"HSE06": -6.24, "DD-PBE0": -4.36, "r²SCAN": -4.27, "PBEsol": -0.73, "PBEsol on the mesh": -0.91}, "η_in_HSE06": 0.0}, {"nucleus": "²⁹Si", "count": 4, "place_Å": "-1.43 1.44 -1.43", "from_the_nearest_atom_with_the_most_spin_Å": 2.48, "neighbours": "4 Si at 2.33 to 2.41 Å and 1 V at 2.48 Å", "spin_on_each_atom": {"HSE06": 0.087, "DD-PBE0": 0.1, "r²SCAN": 0.093, "PBEsol": 0.106, "PBEsol on the mesh": 0.109}, "spin_in_its_sphere_in_HSE06": {"s": -0.005, "p": 0.006, "d": 0.013}, "isotropic_a_MHz": {"HSE06": 10.8, "DD-PBE0": 8.11, "r²SCAN": 10.2, "PBEsol": 3.82, "PBEsol on the mesh": 5.05}, "axial_b_MHz": {"HSE06": -1.65, "DD-PBE0": -1.76, "r²SCAN": -1.83, "PBEsol": -0.71, "PBEsol on the mesh": -0.64}, "principal_values_in_HSE06_MHz": [13.3, 11.7, 7.51], "axis_of_b_in_HSE06": "0.71 0.71 0.00"}, {"nucleus": "²⁹Si", "count": 4, "place_Å": "-2.74 0.00 0.00", "from_the_nearest_atom_with_the_most_spin_Å": 2.74, "neighbours": "4 Si at 2.35 to 2.41 Å and 1 V at 2.74 Å", "spin_on_each_atom": {"HSE06": 0.076, "DD-PBE0": 0.086, "r²SCAN": 0.084, "PBEsol": 0.09, "PBEsol on the mesh": 0.087}, "spin_in_its_sphere_in_HSE06": {"s": -0.002, "p": 0.013, "d": 0.005}, "isotropic_a_MHz": {"HSE06": 5.45, "DD-PBE0": 4.21, "r²SCAN": 4.0, "PBEsol": 0.95, "PBEsol on the mesh": 2.49}, "axial_b_MHz": {"HSE06": -2.18, "DD-PBE0": -2.29, "r²SCAN": -2.39, "PBEsol": -2.29}, "principal_values_in_HSE06_MHz": [8.14, 7.13, 1.09], "axis_of_b_in_HSE06": "0.00 -0.69 0.72"}, {"nucleus": "²⁹Si", "count": 4, "place_Å": "-2.78 -2.77 2.78", "from_the_nearest_atom_with_the_most_spin_Å": 4.81, "neighbours": "4 Si at 2.33 to 2.35 Å", "spin_on_each_atom": {"HSE06": 0.013, "DD-PBE0": 0.019, "r²SCAN": 0.015, "PBEsol": 0.025, "PBEsol on the mesh": 0.024}, "spin_in_its_sphere_in_HSE06": {"s": 0.002, "p": -0.001, "d": 0.002}, "isotropic_a_MHz": {"HSE06": -5.13, "DD-PBE0": -5.21, "r²SCAN": -5.27, "PBEsol": -4.74, "PBEsol on the mesh": -5.72}, "axial_b_MHz": {"HSE06": -0.26, "DD-PBE0": -0.4, "r²SCAN": -0.33, "PBEsol": -0.55, "PBEsol on the mesh": -0.46}, "principal_values_in_HSE06_MHz": [-5.65, -4.9, -4.83], "axis_of_b_in_HSE06": "0.58 0.58 -0.57"}, {"nucleus": "²⁹Si", "count": 8, "place_Å": "-4.09 -1.37 -1.37", "from_the_nearest_atom_with_the_most_spin_Å": 4.52, "neighbours": "4 Si at 2.35 to 2.36 Å", "spin_on_each_atom": {"HSE06": 0.006, "DD-PBE0": 0.008, "r²SCAN": 0.006, "PBEsol": 0.01, "PBEsol on the mesh": 0.009}, "spin_in_its_sphere_in_HSE06": {"s": 0.002, "p": -0.001, "d": 0.001}, "isotropic_a_MHz": {"HSE06": -3.44, "DD-PBE0": -4.18, "r²SCAN": -4.11, "PBEsol": -3.83, "PBEsol on the mesh": -3.46}, "axial_b_MHz": {"HSE06": -0.13, "DD-PBE0": -0.11, "r²SCAN": -0.12, "PBEsol": -0.07, "PBEsol on the mesh": -0.07}, "principal_values_in_HSE06_MHz": [-3.71, -3.38, -3.23], "axis_of_b_in_HSE06": "0.87 0.12 0.47"}, {"nucleus": "²⁹Si", "count": 2, "place_Å": "0.00 0.00 -2.75", "from_the_nearest_atom_with_the_most_spin_Å": 2.75, "neighbours": "4 Si at 2.35 to 2.42 Å and 1 V at 2.75 Å", "spin_on_each_atom": {"HSE06": 0.074, "DD-PBE0": 0.081, "r²SCAN": 0.082, "PBEsol": 0.088, "PBEsol on the mesh": 0.084}, "spin_in_its_sphere_in_HSE06": {"p": 0.019, "d": 0.001}, "isotropic_a_MHz": {"HSE06": 1.55, "DD-PBE0": 1.42, "r²SCAN": 0.02, "PBEsol": 0.72, "PBEsol on the mesh": 1.9}, "axial_b_MHz": {"HSE06": -2.07, "DD-PBE0": -2.28, "r²SCAN": -2.42, "PBEsol": -2.32, "PBEsol on the mesh": -2.19}, "principal_values_in_HSE06_MHz": [3.67, 3.56, -2.59], "axis_of_b_in_HSE06": "0.71 -0.71 0.00"}, {"nucleus": "²⁹Si", "count": 8, "place_Å": "-1.35 -4.10 4.10", "from_the_nearest_atom_with_the_most_spin_Å": 5.95, "neighbours": "4 Si at 2.35 to 2.36 Å", "spin_on_each_atom": {"HSE06": 0.007, "DD-PBE0": 0.01, "r²SCAN": 0.011, "PBEsol": 0.013, "PBEsol on the mesh": 0.009}, "spin_in_its_sphere_in_HSE06": {"s": 0.001, "p": 0.002}, "isotropic_a_MHz": {"HSE06": -2.66, "DD-PBE0": -3.46, "r²SCAN": -3.75, "PBEsol": -3.43, "PBEsol on the mesh": -3.4}, "axial_b_MHz": {"HSE06": -0.17, "DD-PBE0": -0.19, "r²SCAN": -0.2, "PBEsol": -0.2, "PBEsol on the mesh": -0.16}, "principal_values_in_HSE06_MHz": [-3.01, -2.52, -2.46], "axis_of_b_in_HSE06": "0.47 -0.56 0.68"}, {"nucleus": "²⁹Si", "count": 8, "place_Å": "-2.72 5.46 0.00", "from_the_nearest_atom_with_the_most_spin_Å": 6.1, "neighbours": "4 Si at 2.35 to 2.36 Å", "spin_on_each_atom": {"HSE06": 0.006, "DD-PBE0": 0.008, "r²SCAN": 0.009, "PBEsol": 0.009, "PBEsol on the mesh": 0.007}, "spin_in_its_sphere_in_HSE06": {"s": 0.001, "p": 0.002}, "isotropic_a_MHz": {"HSE06": -1.46, "DD-PBE0": -1.8, "r²SCAN": -1.99, "PBEsol": -2.25, "PBEsol on the mesh": -1.66}, "axial_b_MHz": {"HSE06": -0.18, "DD-PBE0": -0.21, "r²SCAN": -0.22, "PBEsol": -0.19, "PBEsol on the mesh": -0.18}, "principal_values_in_HSE06_MHz": [-1.83, -1.33, -1.22], "axis_of_b_in_HSE06": "-0.52 0.67 -0.52"}], "agreement_between_methods": {"about": "Each is against HSE06. The overlap is 1 − Σ|s − s′|/Σ(|s| + |s′|) over all atoms, and is 1 where their spins are the same. The counts and the mean are over the shells above that have a principal value of 5 MHz or more in HSE06, and the mean is of the changes' sizes, in the principal value whose axis lies nearest to that of HSE06's largest.", "DD-PBE0": {"overlap_of_the_atoms'_spins": 0.92, "shells_with_the_same_sign_of_a": "4 of 4", "same_strongest_shell": true, "mean_change_in_the_largest_principal_value_percent": 15}, "r²SCAN": {"overlap_of_the_atoms'_spins": 0.94, "shells_with_the_same_sign_of_a": "4 of 4", "same_strongest_shell": true, "mean_change_in_the_largest_principal_value_percent": 22}, "PBEsol": {"overlap_of_the_atoms'_spins": 0.81, "shells_with_the_same_sign_of_a": "4 of 4", "same_strongest_shell": true, "mean_change_in_the_largest_principal_value_percent": 44}}, "host_crystal": {"space_group": "Fd-3m", "primitive_cell_Å": ["0.0000 2.7221 -2.7221", "-2.7221 -2.7221 0.0000", "0.0000 2.7221 2.7221"], "supercell_matrix": [[-3, -6, -3], [-3, 0, 3], [-3, 0, -3]], "nearest_image_Å": 16.3}, "run_times": ["a rough start in PBEsol or PBEsol+U, an HSE06 relaxation, and the couplings in HSE06 and then in the three other methods, and in PBEsol on a mesh, in VASP (217 atoms): 6,027 s on 32 vCPUs (Intel Xeon).", "a rough start in PBEsol or PBEsol+U and an HSE06 relaxation of the other state, in VASP (217 atoms): 8,655 s on 32 vCPUs (AMD EPYC)."]}